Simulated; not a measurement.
{"formula": "SrAl2O4", "space_group": "P2_1", "property": "relaxed structure and ground state", "method": {"name": "revPBE+D3", "program": "dft", "in_general": "The crystal is relaxed with density functional theory in a plane-wave PAW code, using revPBE+D3, with spin. That is revPBE, a GGA functional, with the D3(BJ) correction for dispersion forces. DFT starts from a learned potential's guess (PET-MAD or PET-OMat) where that lies near the starting structure, and from the starting structure too where the guess goes far. A few collinear magnetic orders are tried wherever a moment survives, and the relaxation keeps the starting symmetry unless such an order lowers it. All this is at 0 K, for perfectly ordered crystals, without zero-point energy, spin–orbit coupling or a Hubbard U."}, "structure": {"cell": {"a": 5.192, "b": 8.826, "c": 8.429, "beta": 93.59}, "sites": [["Sr", "2a", 0.1988, 0, 0.0314], ["Sr", "2a", 0.2528, 0.9925, 0.4914], ["Al", "2a", 0.1961, 0.3234, 0.3213], ["Al", "2a", 0.2209, 0.3258, 0.7096], ["Al", "2a", 0.2707, 0.6553, 0.2007], ["Al", "2a", 0.2903, 0.6633, 0.8098], ["O", "2a", 0.0622, 0.2018, 0.8351], ["O", "2a", 0.1029, 0.8314, 0.794], ["O", "2a", 0.0995, 0.5117, 0.7307], ["O", "2a", 0.1101, 0.2719, 0.5148], ["O", "2a", 0.3395, 0.5043, 0.3332], ["O", "2a", 0.3589, 0.6035, 0.0089], ["O", "2a", 0.4067, 0.1777, 0.27], ["O", "2a", 0.4372, 0.8233, 0.2652]], "relaxed_in": "revPBE+D3", "starting_structure": "a measured one from the Crystallography Open Database", "before_relaxation": {"space_group": "P2_1", "cell": {"a": 5.163, "b": 8.816, "c": 8.447, "beta": 93.42}, "sites": [["Sr", "2a", 0.202, 0, 0.0292], ["Sr", "2a", 0.2507, 0.9929, 0.4905], ["Al", "2a", 0.2025, 0.3222, 0.3191], ["Al", "2a", 0.2236, 0.3244, 0.7087], ["Al", "2a", 0.2713, 0.6535, 0.2003], ["Al", "2a", 0.2842, 0.6615, 0.8105], ["O", "2a", 0.064, 0.1959, 0.826], ["O", "2a", 0.094, 0.8239, 0.794], ["O", "2a", 0.102, 0.5089, 0.735], ["O", "2a", 0.124, 0.2739, 0.513], ["O", "2a", 0.345, 0.4999, 0.327], ["O", "2a", 0.349, 0.6049, 0.01], ["O", "2a", 0.411, 0.1769, 0.264], ["O", "2a", 0.436, 0.8189, 0.265]]}}, "values": {"volume_Å3_per_atom": 13.77, "density_g_per_cm3": 3.54, "formation_energy_eV_per_atom": -2.996, "band_gap_eV": 4.46, "least_direct_gap_eV": 4.52, "magnetic_order": "none"}, "measured": ["Measured at an unlisted temperature: a = 5.163 Å, b = 8.816 Å, c = 8.447 Å and β = 93.42° (Zeitschrift für anorganische und allgemeine Chemie, 1981; COD 2002284). The relaxed volume is 0.4% larger. In the measured cell, the relaxed fractional coordinates put every atom within 0.09 Å of its measured place."], "notes_on_the_results": {"notes": ["Relaxed SrAl₂O₄: space group P2_1, 28 atoms in the primitive cell, 13.77 Å³ per atom, 3.54 g/cm³", "Neighbours: Sr1 has 8 O at 2.50 to 3.20 Å [2 more O at 3.60 to 3.67 Å]. Sr2 has 7 O (6 at 2.51 to 2.71 and 1 at 3.06 Å) [1 more O at 3.50 Å]. Al1, Al2, Al3 and Al4 have 4 O at 1.75 to 1.78 Å [AlO₄ tetrahedron, angles 102 to 116°]. O1, O2 and O6 have 2 Al at 1.76 to 1.78 Å (118 to 138° apart) and 2 Sr (1 at 2.50 to 2.52 and 1 at 3.03 to 3.20 Å). O3, O4, O7 and O8 have 2 Al at 1.75 to 1.78 Å (121 to 137° apart) and 2 Sr at 2.54 to 2.75 Å. O5 has 2 Al at 1.76 Å (126° apart) and 1 Sr at 2.51 Å. The shortest Al–Al distance is 3.04 Å, Sr–Al 3.23 Å and Sr–Sr 3.87 Å.", "Formation energy: −2.996 eV per atom, from fcc Sr (space group Fm-3m), fcc Al (space group Fm-3m) and O₂ molecules.", "Magnetism: no moments survive from a start with parallel spins.", "Band gap (revPBE+D3): 4.46 eV, indirect, from the zone-boundary point k = (0.5, 0, 0) to Γ. The least direct gap is 4.52 eV, at Γ. Here k is in the reciprocal axes of the conventional cell."]}, "run_times": {"this_calculation": ["The learned potential PET-MAD, first guess at the structure, which DFT may not use (28 atoms): 14 s on 4 vCPUs (Intel Xeon).", "revPBE+D3 single point (28 atoms, 24 k-points, spin-polarised): 16 s on 4 vCPUs (AMD EPYC).", "revPBE+D3 single point (28 atoms, 108 k-points): 26 s on 16 vCPUs (AMD EPYC).", "revPBE+D3 relaxation (28 atoms, 24 k-points, 6 steps): 9 s on 16 vCPUs (Intel Xeon).", "revPBE+D3 single point with band energies (28 atoms, 24 k-points, bands at 66 k-points): 12 s on 16 vCPUs (AMD EPYC).", "revPBE+D3 single point with band energies, 2 runs (28 atoms, 24 k-points): 16 s (bands at 10 k-points) and 21 s (bands at 20 k-points) on 4 vCPUs (AMD EPYC).", "s-dftd3, D3 dispersion energies at several volumes (28 atoms): 1 s on 4 vCPUs (AMD EPYC).", "Together these used 17 vCPU-minutes."]}}